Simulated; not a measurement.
{"formula": "GdAu", "space_group": "Cmcm", "property": "orbital make-up of the electronic states", "method": {"name": "r²SCAN, with Löwdin's projections of the states", "program": "our DFT code", "known_error": "In our tests on 61 crystals, our DFT code and VASP agreed within 0.05 eV on a centre and 1 point on a share nine times in ten, but another choice of orbitals often changes a share by 10 to 60% of itself, and typically moves a centre by 0.1 eV, or by 0.3 for an early metal's d and 0.7 for a metal's p."}, "notes": ["Our DFT code projects the states on free atoms' orbitals, made orthogonal by Löwdin's method, and our own script averages over energy, so counts and shares are approximate.", "A shell's centre is the mean energy of the middle 80% of its filled states, over all its element's atoms, and its marks are the means around their 10% and 90% points. Its count includes its share of the bonds, so a formally empty shell has one too.", "r²SCAN puts Gd's filled 4f states about 3 eV too high, and its empty ones too low.", "Energies are from the Fermi level, and states are counted down to −12 eV, or −17 for Gd 5d. A shell may have gaps between its marks, so its centre is a mean and needn't be a level. Weight in a distant band can pull a mark far out, and the centre too.", "Densities of states are of both spins, and are converged to about 5%, except beside narrow peaks and in dips. Those at the Fermi level are averaged over about 0.1 eV, so beside a steep edge they take in its tail.", "The rest of the states lies in shells that aren't named, such as most elements' outer s, or in no orbital, as between the atoms. Most metals' empty p shells aren't projected on, so their neighbours' counts and shares take in part of that weight.", "The d shell of Gd is wide enough to take in part of the neighbours' states, so its weight in the filled states and at the Fermi level can be too high.", "These states are calculated without spin–orbit coupling, which would split Au 5d and Gd 4f.", "The remaining notes are on the crystal's structure and ground state.", "r²SCAN can choose the wrong magnetic order in a metal."], "values": {"filled_shells": {"Gd 5d": {"electrons_per_atom": 2.2, "centre_eV": -2.43, "lower_mark_eV": -5.8, "upper_mark_eV": -0.3}, "Gd 4f": {"electrons_per_atom": 7.1, "centre_eV": -5.73, "lower_mark_eV": -5.9, "upper_mark_eV": -5.5}, "Au 5d": {"electrons_per_atom": 9.5, "centre_eV": -5.15, "lower_mark_eV": -6.0, "upper_mark_eV": -4.3}}, "states_at_the_fermi_level_per_eV_per_atom": 0.62, "mean_states_per_eV_per_atom_in_ranges_from_the_fermi_level": {"−1.5 to 0 eV": 0.57, "−0.3 to 0 eV": 0.64, "0 to 0.3 eV": 0.62, "0 to 1.5 eV": 2.62}, "shares_at_the_fermi_level_percent": {"Gd 5d": 67, "Gd 4f": 4, "Au 5d": 3, "the rest": 25}, "states_at_the_fermi_level_per_eV_per_atom_of_its_element": {"Gd 5d": 0.82, "Gd 4f": 0.055, "Au 5d": 0.042}}, "structure": {"cell": {"a": 3.795, "b": 11.088, "c": 4.653}, "sites": [["Gd", "4c", 0, 0.1381, 0.25], ["Au", "4c", 0, 0.4113, 0.25]], "relaxed_in": "r²SCAN", "starting_structure": "a calculated one from the Open Quantum Materials Database"}, "ground_state": {"method": "r²SCAN", "program": "our DFT code", "energy_above_hull_meV_per_atom": 0, "magnetic_order": "antiferromagnetic"}, "notes_on_the_results": {"notes": ["Within 1.5 eV of the Fermi level the density of states, per eV and atom and averaged over about 0.1 eV, is highest (12.42) at +1.45 eV. Within 1.5 eV of the Fermi level it is lowest (0.27) at the lower end of that range."]}, "run_times": {"this_property": ["Our DFT code, r²SCAN single point with density of states (4 atoms, 800 k-points, 4,536-point k-mesh for the density of states, spin-polarised): 81 s on 16 vCPUs (AMD EPYC)."]}}